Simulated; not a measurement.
{"material": "amorphous SiO₂/largely crystalline HfO₂ with an oxide layer of 50% Ce and 50% Gd", "family": "dipole layers between amorphous silica and largely crystalline hafnia", "design": {"dopant": "Ce", "codopant": "Gd", "share": 50}, "added_cations_1e14_per_cm2": {"Ce": 3.63, "Gd": 3.63}, "method": "Learned potentials made this structure. NEP89 quenched the two films, and PET-MAD relaxed them, and then, with every mass set to 25 u, melted the middle of the stack at 5000 K, held it at 3200 K for 4.5 ps, cooled it to 1400 K in 9 ps and then to 100 K, and relaxed it. r²SCAN in VASP at 420 eV (PAW, Γ point, dipole correction) then relaxed it for up to 12 steps, towards 0.12 eV/Å. Atoms tagged 0 stayed where the potentials put them, and those tagged 2 moved as one body. A threshold shift is the vacuum step of a blank, which is the same stack with a layer of HfO₂, less this stack's. The learned potential is poor for open 4f shells, so it melted Y in place of Gd, and only the DFT relaxation tells the two apart. There Gd is trivalent, with its 4f electrons held in the core, so their levels are left out of the gap. Our DFT code has no PAW file of Eu, Gd or Yb with 4f in the core, so VASP calculated these cells. The undoped ones are our DFT code's.", "check_against_measurements": "This method missed its check: for six elements, differences between mean shifts were 0.32 V off, where 0.25 was allowed and predicting no change gives 0.44. That supports a large change's direction, and not its size. The other quantities are unchecked. No measured shift was compared for Ce. Measured with Gd alone, in other stacks: about −0.35 V from a cap of unknown dose, though +0.11 V without the gate's silicon overlayer (Caraveo-Frescas et al., Applied Physics Letters, 2012).", "limits": "There is no silicon channel, gate metal or fixed charge, and the layer was put at the interface by hand. The potentials have no explicit long-range electrostatics. PET-MAD's energies favour large dipoles more than r²SCAN's do, so it probably exaggerates differences between layers. The slab's free faces can set its gap. The melt's height is fixed by an assumed volume for each oxide, which the added thickness mostly repeats.", "note": "This is one small glass. Its step scatters from glass to glass by 0.6 to 1.2 V, depending on the layer, so only the mean of many is a prediction. A state's shares are of its weight inside VASP's PAW spheres, and another division would give other shares.", "zero_of_the_shifts": "The blank only adds HfO₂ to HfO₂, which should shift nothing, yet its vacuum step lies 0.26 ± 0.05 V from that of the stack with no layer, for an unknown cause. So the zero of these shifts is unsure by about that much, and those from the blank were mostly more negative than the measured ones.", "threshold_shift_of_all_cells_V": {"mean": -0.372, "standard_error": 0.061, "cells": 125, "mean_from_the_stack_with_no_layer": -0.116}, "r2SCAN": {"vacuum_step_hafnia_less_silica_eV": -2.226, "slab_gap_eV": 0.513, "highest_filled_state_shares": {"O": 0.96, "Si": 0.0, "Hf": 0.0, "Ce": 0.02, "Gd": 0.01}, "lowest_empty_state_shares": {"O": 0.02, "Si": 0.0, "Hf": 0.0, "Ce": 0.98, "Gd": 0.0}, "threshold_shift_V": 0.706, "largest_force_left_eV_per_angstrom": 0.144, "dopants": {"Ce": {"effective_coordination_number": 5.35, "oxygen_bond_angstrom": 2.244, "share_of_its_oxygens_on_Si": 0.39, "share_of_its_oxygens_on_Hf": 0.61}, "Gd": {"effective_coordination_number": 5.37, "oxygen_bond_angstrom": 2.295, "share_of_its_oxygens_on_Si": 0.52, "share_of_its_oxygens_on_Hf": 0.48}}, "Si_O_Si_bridges": 42, "oxygens_on_one_Si": 13, "O_O_bonds": 0}, "structure_from_the_learned_potentials": {"cell_angstrom": [10.5, 10.5, 29.0], "elements": "O Si O Si O O O Si O O Si Si O O Si Si O Si O Si O O O O O O Si O O Si Si O Si O O O O O O O O O Si O Si Si Si Si O O O O O O O O Si Si O O O O Si Si O O Si O O O O Si O O Hf O Hf O O O O O O O Hf Hf O Hf O O O O O O O O O O O Hf O Hf O O O Hf Hf O Hf O Hf O O O O Hf O O O O O Hf Hf Hf O Hf O Hf O O O O O Hf Hf O Hf Hf Hf O Hf O Hf O O O Ce O O O O Ce O Gd Gd O O Gd Ce O O Gd O O Ce O", "tags": "1001101011100111000101100011100111001000000110010111100010001011001111101211211111111112221221112222222121112221222121212221111122212112222111221111111111111111111111", "positions_angstrom": [[4.99, 1.762, 11.726], [8.084, 5.656, 6.444], [2.458, 1.23, 7.641], [2.09, 0.206, 14.865], [4.199, 6.109, 9.727], [4.621, 7.228, 5.349], [2.287, 3.134, 9.766], [8.967, 0.831, 7.029], [5.878, 7.319, 15.583], [4.804, 6.771, 12.115], [2.014, 3.754, 11.292], [7.81, 8.662, 6.646], [7.625, 8.585, 8.279], [8.421, 7.075, 10.363], [1.16, 6.509, 11.92], [6.687, 9.292, 9.411], [8.011, 5.58, 8.073], [2.859, 3.557, 5.611], [8.404, 7.239, 6.117], [9.131, 8.09, 11.44], [5.014, 1.647, 7.087], [2.031, 6.766, 13.207], [9.386, 0.701, 13.445], [6.356, 9.006, 6.014], [0.539, 3.223, 7.809], [4.599, 8.04, 7.813], [5.964, 2.785, 10.949], [8.969, 4.516, 10.269], [8.157, 8.663, 12.58], [5.016, 5.669, 5.763], [3.93, 6.607, 8.239], [5.886, 8.207, 10.289], [1.233, 7.4, 9.053], [3.37, 4.539, 11.699], [9.648, 1.973, 6.08], [4.716, 5.544, 7.341], [1.22, 0.614, 10.3], [10.43, 6.488, 8.797], [6.643, 5.344, 5.679], [5.637, 10.237, 8.602], [2.336, 6.854, 7.997], [2.965, 3.714, 7.223], [6.07, 1.26, 8.234], [7.484, 2.622, 11.564], [4.56, 5.454, 11.137], [10.417, 3.417, 6.29], [4.815, 8.59, 6.283], [0.266, 1.7, 12.988], [9.85, 0.458, 8.323], [7.322, 10.337, 10.475], [9.76, 9.384, 10.663], [1.82, 2.502, 12.304], [1.764, 7.119, 10.551], [3.967, 4.629, 5.016], [7.546, 1.38, 7.587], [0.984, 8.976, 8.888], [4.976, 8.385, 11.601], [3.644, 0.997, 6.498], [3.87, 9.921, 6.068], [9.304, 4.615, 6.06], [5.785, 4.415, 11.043], [1.226, 3.705, 5.308], [8.973, 5.897, 9.373], [8.856, 3.585, 11.62], [8.76, 9.914, 6.241], [3.258, 1.998, 5.252], [0.163, 10.194, 9.547], [3.55, 9.082, 11.407], [5.942, 2.377, 9.381], [8.876, 4.401, 13.017], [3.442, 1.128, 14.925], [2.073, 2.758, 8.175], [2.558, 9.159, 15.232], [3.325, 9.077, 22.162], [1.648, 3.704, 18.111], [0.96, 4.501, 16.504], [1.573, 7.962, 22.447], [3.72, 5.775, 15.062], [8.598, 7.727, 20.282], [1.496, 2.18, 20.291], [8.706, 3.32, 16.24], [5.153, 7.726, 20.18], [8.531, 10.423, 20.354], [1.287, 5.143, 19.466], [6.988, 1.19, 19.849], [4.908, 3.49, 18.625], [5.186, 3.523, 16.49], [10.324, 0.05, 23.55], [8.572, 4.147, 23.976], [5.071, 4.146, 23.984], [5.322, 0.082, 16.92], [8.575, 1.341, 23.925], [1.576, 9.401, 23.974], [5.454, 10.39, 19.666], [8.694, 9.21, 16.525], [3.25, 2.348, 18.211], [10.323, 9.077, 22.161], [8.572, 9.399, 23.976], [5.073, 6.59, 23.926], [3.325, 5.297, 23.552], [10.32, 1.3, 21.965], [3.325, 0.046, 23.553], [1.57, 6.591, 23.919], [8.548, 2.613, 20.306], [1.569, 1.342, 23.922], [7.677, 7.412, 16.359], [8.858, 9.322, 18.636], [0.165, 2.546, 14.405], [6.824, 0.048, 23.552], [3.326, 3.827, 22.161], [8.572, 2.711, 22.45], [8.714, 5.299, 19.365], [6.819, 3.828, 22.163], [3.325, 1.3, 21.97], [5.074, 9.398, 23.979], [5.213, 1.594, 15.713], [6.818, 6.551, 21.97], [1.436, 0.396, 13.356], [6.821, 9.079, 22.16], [3.078, 9.649, 18.504], [10.323, 6.549, 21.966], [8.572, 7.962, 22.45], [6.822, 5.296, 23.554], [10.344, 6.539, 19.83], [9.002, 6.273, 15.551], [10.148, 1.355, 19.848], [8.426, 0.851, 18.129], [5.063, 9.107, 18.197], [1.576, 4.149, 23.976], [3.325, 6.55, 21.968], [5.077, 1.341, 23.928], [6.881, 5.789, 17.6], [8.575, 6.588, 23.92], [4.854, 5.72, 16.522], [6.897, 6.528, 19.63], [10.324, 3.825, 22.161], [5.073, 7.96, 22.451], [1.575, 2.711, 22.449], [10.324, 5.297, 23.549], [1.567, 7.662, 20.3], [8.485, 3.641, 18.165], [5.052, 2.374, 20.322], [5.072, 2.71, 22.453], [6.822, 1.302, 21.968], [9.988, 2.414, 11.688], [0.924, 0.37, 16.03], [7.371, 0.134, 12.605], [5.37, 5.136, 19.765], [4.077, 7.34, 17.673], [10.224, 7.707, 18.181], [3.482, 4.89, 17.999], [1.414, 9.03, 17.328], [5.543, 9.146, 12.925], [2.966, 0.661, 11.503], [3.32, 0.897, 19.842], [7.012, 8.237, 18.3], [10.213, 7.165, 12.202], [9.087, 1.12, 15.684], [10.075, 4.637, 14.81], [6.743, 2.708, 18.418], [0.296, 10.209, 18.832], [3.77, 7.612, 14.078], [6.878, 1.153, 14.756], [0.892, 4.896, 11.58], [3.358, 6.431, 19.684], [10.326, 2.793, 18.375]]}, "structure_after_r2SCAN": {"cell_angstrom": [10.5, 10.5, 29.0], "elements": "O Si O Si O O O Si O O Si Si O O Si Si O Si O Si O O O O O O Si O O Si Si O Si O O O O O O O O O Si O Si Si Si Si O O O O O O O O Si Si O O O O Si Si O O Si O O O O Si O O Hf O Hf O O O O O O O Hf Hf O Hf O O O O O O O O O O O Hf O Hf O O O Hf Hf O Hf O Hf O O O O Hf O O O O O Hf Hf Hf O Hf O Hf O O O O O Hf Hf O Hf Hf Hf O Hf O Hf O O O Ce O O O O Ce O Gd Gd O O Gd Ce O O Gd O O Ce O", "tags": "1001101011100111000101100011100111001000000110010111100010001011001111101211211111111112221221112222222121112221222121212221111122212112222111221111111111111111111111", "positions_angstrom": [[5.084, 1.762, 11.752], [8.084, 5.656, 6.444], [2.458, 1.23, 7.641], [2.213, 0.31, 14.738], [4.22, 6.105, 9.724], [4.621, 7.228, 5.349], [2.323, 3.132, 9.758], [8.967, 0.831, 7.029], [6.197, 7.308, 15.382], [4.892, 6.763, 12.087], [2.074, 3.76, 11.275], [7.81, 8.662, 6.646], [7.625, 8.585, 8.279], [8.413, 7.046, 10.366], [1.188, 6.515, 11.906], [6.708, 9.308, 9.392], [8.011, 5.58, 8.073], [2.859, 3.557, 5.611], [8.404, 7.239, 6.117], [9.133, 8.063, 11.429], [5.014, 1.647, 7.087], [2.012, 6.74, 13.24], [9.482, 0.71, 13.312], [6.356, 9.006, 6.014], [0.539, 3.223, 7.809], [4.599, 8.04, 7.813], [6.03, 2.782, 10.937], [9.03, 4.501, 10.205], [8.179, 8.642, 12.58], [5.016, 5.669, 5.763], [3.93, 6.607, 8.239], [5.908, 8.226, 10.264], [1.234, 7.401, 9.042], [3.424, 4.546, 11.69], [9.648, 1.973, 6.08], [4.716, 5.544, 7.341], [1.198, 0.604, 10.319], [10.43, 6.488, 8.797], [6.643, 5.344, 5.679], [5.637, 10.237, 8.602], [2.336, 6.854, 7.997], [2.965, 3.714, 7.223], [6.07, 1.26, 8.234], [7.565, 2.602, 11.487], [4.621, 5.45, 11.118], [10.417, 3.417, 6.29], [4.815, 8.59, 6.283], [0.354, 1.695, 12.865], [9.85, 0.458, 8.323], [7.358, 10.364, 10.424], [9.745, 9.355, 10.64], [1.905, 2.489, 12.262], [1.786, 7.114, 10.54], [3.967, 4.629, 5.016], [7.546, 1.38, 7.587], [0.984, 8.976, 8.888], [5.04, 8.383, 11.588], [3.644, 0.997, 6.498], [3.87, 9.921, 6.068], [9.304, 4.615, 6.06], [5.845, 4.409, 11.041], [1.226, 3.705, 5.308], [8.98, 5.896, 9.354], [8.915, 3.58, 11.546], [8.76, 9.914, 6.241], [3.258, 1.998, 5.252], [0.148, 10.188, 9.541], [3.558, 9.005, 11.499], [5.915, 2.376, 9.378], [8.906, 4.412, 12.931], [3.542, 1.244, 14.73], [2.073, 2.758, 8.175], [2.68, 9.267, 15.138], [3.524, 9.24, 21.888], [1.838, 3.807, 17.889], [1.234, 4.54, 16.25], [1.772, 8.126, 22.173], [3.945, 5.781, 14.923], [8.799, 7.912, 20.049], [1.682, 2.364, 19.997], [8.882, 3.522, 16.034], [5.36, 7.869, 19.938], [8.738, 10.595, 20.132], [1.476, 5.332, 19.164], [7.189, 1.342, 19.599], [5.091, 3.596, 18.398], [5.402, 3.617, 16.291], [10.522, 0.213, 23.276], [8.771, 4.31, 23.702], [5.27, 4.31, 23.709], [5.444, 0.191, 16.674], [8.774, 1.504, 23.651], [1.774, 9.564, 23.7], [5.686, 10.521, 19.367], [8.899, 9.329, 16.343], [3.453, 2.432, 17.939], [10.521, 9.24, 21.886], [8.77, 9.562, 23.702], [5.271, 6.753, 23.652], [3.523, 5.46, 23.278], [10.519, 1.463, 21.691], [3.524, 0.209, 23.278], [1.769, 6.754, 23.645], [8.725, 2.768, 20.061], [1.768, 1.506, 23.648], [7.989, 7.483, 16.144], [9.019, 9.453, 18.445], [0.273, 2.548, 14.285], [7.022, 0.211, 23.278], [3.524, 3.99, 21.887], [8.77, 2.875, 22.176], [8.923, 5.456, 19.292], [7.018, 3.991, 21.888], [3.524, 1.463, 21.696], [5.272, 9.561, 23.705], [5.316, 1.725, 15.497], [7.016, 6.714, 21.696], [1.514, 0.381, 13.253], [7.019, 9.242, 21.886], [3.292, 9.612, 18.287], [10.521, 6.712, 21.692], [8.77, 8.126, 22.176], [7.02, 5.459, 23.28], [10.547, 6.668, 19.616], [9.363, 6.415, 15.371], [10.315, 1.548, 19.577], [8.575, 0.948, 17.924], [5.296, 9.205, 17.942], [1.774, 4.312, 23.702], [3.523, 6.714, 21.694], [5.275, 1.504, 23.654], [7.304, 5.796, 17.395], [8.773, 6.751, 23.646], [5.158, 5.779, 16.299], [7.132, 6.655, 19.426], [10.523, 3.988, 21.887], [5.272, 8.123, 22.177], [1.773, 2.874, 22.174], [10.523, 5.46, 23.275], [1.756, 7.824, 20.033], [8.601, 3.923, 17.917], [5.24, 2.494, 20.072], [5.271, 2.873, 22.178], [7.02, 1.465, 21.694], [10.085, 2.456, 11.596], [1.094, 0.49, 15.936], [7.445, 0.149, 12.551], [5.606, 5.285, 19.458], [4.4, 7.393, 17.42], [10.373, 7.825, 17.96], [3.677, 4.981, 17.81], [1.529, 9.138, 17.157], [5.612, 9.181, 12.885], [3.054, 0.636, 11.403], [3.502, 0.961, 19.575], [7.217, 8.301, 18.056], [10.235, 7.146, 12.176], [9.196, 1.276, 15.552], [10.311, 4.709, 14.558], [6.949, 2.865, 18.19], [0.47, 10.36, 18.604], [3.816, 7.654, 13.979], [6.984, 1.298, 14.597], [0.945, 4.888, 11.618], [3.571, 6.595, 19.405], [10.456, 3.003, 18.14]]}, "run_times": ["melt and quench of 2 cells with the learned potential PET-MAD, 64 runs (166 atoms): 2,301 to 6,951 s each on 4 vCPUs (AMD EPYC, Intel Xeon).", "r²SCAN relaxation in VASP, 128 runs (166 atoms): 1,410 to 22,341 s each on 16 vCPUs (AMD EPYC, Intel Xeon).", "HSE06 single point in VASP, 4 runs (166 atoms): 1,555 to 2,785 s each on 16 vCPUs (AMD EPYC, Intel Xeon)."]}